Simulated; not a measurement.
{"formula": "Tl2Ag2NpS4", "space_group": "C2/m", "property": "electric field gradients and quadrupole couplings", "method": {"name": "r²SCAN", "program": "dft", "known_error": "In our tests on 74 crystals, none a known magnet or with a U, 83 quadrupole couplings lay typically 10% from the measured ones, but small ones can be far off, and in four salts with nearly degenerate d orbitals Fe's Mössbauer splittings were mostly 1.6 to 3 times too large."}, "notes": ["The gradients are for atoms at rest. Vzz is the tensor's principal value of largest size. A coupling is the size of eQVzz/h, for the isotope's tabulated quadrupole moment Q (Stone, IAEA, INDC(NDS)-0833, 2021). A site's number counts its element's sites in the structure's order.", "Spin–orbit coupling is left out, which can move the gradients at and beside Tl and Np. In our tests it moved some heavy elements' by next to nothing, and Bi's in Bi₂Se₃ by over half.", "We haven't compared a gradient at Tl with measurement, so the known error doesn't cover it.", "The gradients are those of the magnetic state, whose order, uneven filling of the orbitals or slight distortion can give a site a gradient or an asymmetry that the structure's symmetry forbids. Where it makes a site's atoms differ, the largest is given. An NQR line leaves out the hyperfine field of that order, which would split it.", "The remaining notes are on the crystal's structure and ground state.", "A partly filled 5f shell has several states in r²SCAN, and a calculation can end in one that is up to 0.1 eV per atom above the lowest, with another gap and another ranking of the magnetic orders.", "The ground state's moments on neptunium are the spins alone, without the orbital moments that spin–orbit coupling brings. The real moments on neptunium, and their order, may be quite different, or they may vanish.", "r²SCAN puts the filled 5f levels of neptunium too high and the empty ones too low, so the real gap may be much wider than r²SCAN's.", "With spin–orbit coupling a gap in r²SCAN is usually too narrow, so it needn't be nearer the real one than the gap without.", "r²SCAN can choose the wrong magnetic order, or give one to a crystal that really has none."], "caution": "Some of these results are doubtful; see the notes after them.", "values": {"sites": {"Tl": {"Vzz_1e21_V_per_m2": -5.73, "asymmetry": 0.02}, "Ag": {"Vzz_1e21_V_per_m2": 1.54, "asymmetry": 0.82}, "Np": {"Vzz_1e21_V_per_m2": null}, "S1": {"Vzz_1e21_V_per_m2": 4.27, "asymmetry": 0.58, "Vzz_axis": "at 57° to its shortest bond (to Ag)", "isotope": "33S", "quadrupole_coupling_size_MHz": 7.16, "highest_NQR_line_MHz": 3.78}, "S2": {"Vzz_1e21_V_per_m2": 4.32, "asymmetry": 0.34, "Vzz_axis": "towards a neighbouring Ag", "isotope": "33S", "quadrupole_coupling_size_MHz": 7.25, "highest_NQR_line_MHz": 3.69}}}, "structure": {"cell": {"a": 15.039, "b": 4.112, "c": 7.675, "beta": 111.72}, "sites": [["Tl", "4i", 0.1391, 0, 0.5671], ["Ag", "4i", 0.3207, 0, 0.0262], ["Np", "2a", 0, 0, 0], ["S", "4i", 0.1931, 0, 0.1921], ["S", "4i", 0.4941, 0, 0.2337]], "relaxed_in": "r²SCAN", "starting_structure": "a calculated one from the Alexandria database"}, "ground_state": {"method": "r²SCAN", "program": "dft", "energy_above_hull_meV_per_atom": 3, "magnetic_order": "ferromagnetic"}, "notes_on_the_results": {"notes": ["In 10²¹ V/m², Vzz comes out as +15.7 (asymmetry 0.58) at Np. That isn't given as a value, since the f shell may be partly filled, and this calculation can't be relied on for which of its orbitals are filled.", "By Löwdin's projections, S1's p orbital along the axis of Vzz holds 1.55 electrons, and the two across it 1.58 each on average; S2's p orbital along the axis of Vzz holds 1.54 electrons, and the two across it 1.54 each on average. These counts move charge from anions to cations, so they compare only between sites with like neighbours, and to about 0.03 electron. In our tests an imbalance of under 0.2 electron followed the gradient poorly.", "Where the asymmetry is near 1, Vzz's sign and axis say little."]}, "run_times": {"this_property": ["r²SCAN single point with electric field gradients (9 atoms, 288 k-points, spin-polarised): 2.9 min on 16 vCPUs (Intel Xeon).", "r²SCAN single point (9 atoms, 288 k-points, spin-polarised): 65 s on 16 vCPUs (Intel Xeon).", "Together these used 64 vCPU-minutes."]}}